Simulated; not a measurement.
{"formula": "MnCrF4", "space_group": "P2_1/c", "property": "surface energy and band edges", "of": {"face": "(0 1 0)", "termination": "F, with F at 0.10 Å and MnCr at 1.00 Å beneath it as cut"}, "method": {"name": "r²SCAN+U (U = 1.7 eV on Mn and 1 eV on Cr) on a slab, with HSE06 for the band edges that are marked so", "program": "dft", "known_error": "Magnets with a gap are untested, and on ten faces of other crystals ionisation energies were on average 0.8 eV too low in r²SCAN and 0.4 eV off in HSE06, and up to 1.7 and 1.1 too low. No slab in those tests had a U."}, "notes": ["The slab was started in the crystal's magnetic order, and no other was tried at the face.", "The band edges are the crystal's own, and leave out the face's states in the gap.", "The moments are sizes, for each element's outermost atoms, however deep those lie. Each is within a sphere whose radius is about 0.4 of its atom's shortest bond, so a change in that bond at the face changes the value by that alone.", "The cut breaks 6.2 Cr–F (1.96 Å) and 6.2 Mn–F (2.15 Å) bonds per nm², for the two new faces together.", "The slab is bare and stoichiometric. A learned potential (PET-OMat) chose its cut and starting positions, from which r²SCAN+U relaxed it, with its middle held. A reconstruction may have been missed.", "The remaining notes are on the crystal's structure and ground state.", "In our tests on five chlorides and bromides, the gap in r²SCAN with a U was up to 1.5 eV too narrow. We have tested no fluoride, whose gap may be several eV too narrow.", "r²SCAN+U can choose the wrong magnetic order, or give one to a crystal that really has none."], "caution": "Some of these results are doubtful; see the notes after them.", "values": {"surface_energy_J_per_m2": 0.68, "ionisation_energy_eV": 5.04, "electron_affinity_eV": 2.87, "ionisation_energy_hse06_eV": 5.97, "electron_affinity_hse06_eV": 2.37, "gap_at_face_eV": 1.93, "empty_surface_states_below_conduction_bottom_eV": 0.25, "tensile_surface_stress_averaged_over_directions_N_per_m": 1.9, "outer_atoms_move_out_from_slab_middle_A": {"F": -0.06}, "moment_within_spheres_of_topmost_atoms_μB": {"Mn": 4.18, "Cr": 3.1}, "their_moment_within_spheres_in_the_crystal_μB": {"Mn": 4.22, "Cr": 3.08}}, "structure": {"cell": {"a": 5.697, "b": 4.83, "c": 6.037, "beta": 109.39}, "sites": [["Mn", "2a", 0, 0, 0], ["Cr", "2d", 0.5, 0, 0.5], ["F", "4e", 0.1633, 0.186, 0.3437], ["F", "4e", 0.3364, 0.7068, 0.6189]], "relaxed_in": "r²SCAN+U (U = 1.7 eV on Mn and 1 eV on Cr)", "starting_structure": "a calculated one from the Alexandria database", "slab": {"atoms": 60, "thickness_A": 24.1, "surface_cell": {"a": 5.7, "b": 6.04, "gamma": 109.4}}}, "ground_state": {"method": "r²SCAN+U", "program": "dft", "energy_above_hull_meV_per_atom": 15, "magnetic_order": "antiferromagnetic"}, "notes_on_the_results": {"notes": ["In HSE06 the crystal and the slab may have their open shells in different states, so its band edges are less sure.", "In the slab's middle, the orbitals that have a U started from the crystal's own filling. Near its faces they went on from a thinner slab's, which had started from that too. The free atoms were slightly shaken. Some or all of the outer Cr ions ended in another filling than the crystal's. The outer ions' other fillings weren't searched, and one may lie lower.", "The remaining notes are on the crystal's structure and ground state.", "The lowest calculated mixture of competing phases rests on the fitted energy of Cr, with which that metal's compounds are usually off by 0.1 eV for each of its atoms, and seldom by over 0.3. Alloys and other metal-rich compounds of Cr are left out in r²SCAN+U, and one of them might lower the mixture."]}, "run_times": {"this_property": ["The learned potential PET-OMat, first guess at the structure, which DFT may not use (12 atoms): 13 s on 4 vCPUs (AMD EPYC).", "The learned potential PET-OMat, screening and relaxations of candidate slabs, 3 runs (at most 96 atoms): from 65 s (1 face) to 6.2 min (13 faces) on 16 vCPUs (AMD EPYC), summing to 9.3 min.", "r²SCAN+U relaxation in a fixed cell, 9 runs (spin-polarised): from 14 s (12 atoms, 100 k-points, 4 steps) to 2.1 min (36 atoms, 12 k-points, cell with vacuum, 6 steps) on 16 vCPUs, summing to 9.0 min.", "r²SCAN+U single point, 11 runs (spin-polarised): from 12 s (12 atoms, 100 k-points) to 1.9 min (36 atoms, 20 k-points, cell with vacuum) on 16 vCPUs, summing to 9.3 min.", "r²SCAN+U single point, 2 runs (spin-polarised): 26 s (12 atoms, 80 k-points) and 36 s (24 atoms, 6 k-points, cell with vacuum) on 4 vCPUs (Intel Xeon).", "r²SCAN+U single point with band energies, 3 runs (spin-polarised, cell with vacuum): from 2.9 min (36 atoms, 20 k-points, bands at 29 k-points) to 4.1 min (60 atoms, 16 k-points, bands at 29 k-points) on 16 vCPUs (Intel Xeon), summing to 10 min.", "r²SCAN+U single point with band energies (12 atoms, 48 k-points, bands at 1 k-point, spin-polarised): 16 s on 4 vCPUs (Intel Xeon).", "HSE06 single point with band energies (12 atoms, 48 k-points, bands at 2 k-points, spin-polarised): 37 s on 16 vCPUs (Intel Xeon).", "HSE06 single point, 3 runs (spin-polarised, cell with vacuum): from 9.8 min (24 atoms, 6 k-points) to 16 min (36 atoms, 6 k-points) on 16 vCPUs, summing to 37 min.", "Together these used 20 vCPU-hours.", "These runs were for 3 cuts of its faces together."]}}